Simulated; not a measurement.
{"formula": "In2TeS4", "space_group": "I4/m", "property": "effective masses", "method": {"name": "r²SCAN+rVV10 without spin–orbit coupling or phonons, as the bare bands' conductivity masses, averaged over each edge's carriers at 300 K", "program": "The DFT code and BoltzTraP2 26.3.1", "known_error": "In our tests against HSE06 with spin–orbit coupling, r²SCAN's mean masses were 8% off for the electrons of 12 semiconductors and 13% off for the holes of nine, which were mostly too light."}, "notes": ["A carrier's mass is the harmonic mean over directions.", "The distance to the next band is the least at one k-point, among the states within 0.1 eV of the edge.", "Spin–orbit coupling on its heavy atoms can change the masses markedly.", "Coordinates of k are in the reciprocal axes of the conventional cell.", "The remaining notes are on the crystal's structure and ground state.", "The gap in r²SCAN+rVV10 is typically 20 to 30% too narrow, by our tests."], "caution": "Some of these results are doubtful; see the notes after them.", "values": {"electron_mass_mₑ": 0.33, "electron_masses_by_direction_mₑ": {"in the ab plane": 0.33, "along c": 0.31}, "electron_density_of_states_mass_mₑ": 0.79, "effective_density_of_conduction_states_at_300_K_per_cm3": 1.8e+19, "conduction_bottom_at": "near k = (0.25, 0.14, 0)", "distance_to_the_next_conduction_band_eV": 0.93, "hole_mass_mₑ": 2.4, "hole_masses_by_direction_mₑ": {"in the ab plane": 2.2, "along c": 2.8}, "hole_density_of_states_mass_mₑ": 6.5, "effective_density_of_valence_states_at_300_K_per_cm3": 4.1e+20, "valence_top_at": "zone-boundary point k = (0.5, 0.5, 0)", "distance_to_the_next_valence_band_eV": 0.36}, "structure": {"cell": {"a": 7.276, "c": 6.757}, "sites": [["In", "4d", 0, 0.5, 0.25], ["Te", "2a", 0, 0, 0], ["S", "8h", 0.1811, 0.3242, 0]], "relaxed_in": "r²SCAN+rVV10", "starting_structure": "a calculated one from the Alexandria database"}, "ground_state": {"method": "r²SCAN+rVV10", "program": "dft", "energy_above_hull_meV_per_atom": 48, "magnetic_order": "none"}, "notes_on_the_results": {"notes": ["HSE06 puts the valence top near k = (0, 0, 0.56), so the holes' masses may differ from these."]}, "run_times": {"this_property": ["r²SCAN+rVV10 single point with band energies, 2 runs (7 atoms, 4×4×4 k-mesh): 5 s (bands at 1 k-point) and 7 s (bands at 46 k-points) on 4 vCPUs (AMD EPYC).", "r²SCAN+rVV10 single point with band energies, 5 runs (7 atoms, 4×4×4 k-mesh): from 5 s (bands at 247 k-points) to 9 s (bands at 320 k-points) on 16 vCPUs (AMD EPYC), summing to 39 s.", "BoltzTraP2, band interpolation and Boltzmann transport (7 atoms, 3 bands, 803 irreducible k-points): 21 s on 4 vCPUs (Intel Xeon).", "Together these used 13 vCPU-minutes."]}}